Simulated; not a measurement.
{"formula": "Sr2MnCrO6", "space_group": "P4/mmm", "property": "relaxed structure and formation energy", "method": {"name": "r²SCAN+U (U = 1.7 eV on Mn and 1 eV on Cr)", "program": "dft", "known_error": "On oxides and halides with a U in our tests, it missed measured formation enthalpies by 0.03 eV per atom and volumes by 1% on average. Its competing phases and elements may have used any of our builds. Put on one zero, their energies agreed within 0.13 meV per atom in nine of ten, but about one magnetic run in fifty ended in another state."}, "notes": ["A learned potential took the relaxation's first steps, and DFT finished it. No distortion of lower symmetry was looked for, except any that an order of spins or orbitals brings, so the crystal may be unstable against one.", "The hull is built from a list of measured and predicted phases of these elements, in the same method. Most of those were relaxed by a learned potential and then loosely by DFT, which in a few left the potential's cell as it was.", "The energies of the metals with a U, and of O₂, F₂ and Cl₂, each have a shift that is fitted to measured formation enthalpies.", "The states at the Fermi level are averaged over about 0.1 eV.", "A label such as O1 counts that element's sites, in the structure's order.", "The formation energy is relative to fcc Sr (ferromagnetic in r²SCAN, unlike the real metal; the moments lower that metal by about 8 meV per Sr atom), Mn's fitted energy, Cr's fitted energy and O₂'s fitted energy.", "r²SCAN+U can choose the wrong magnetic order, or give one to a crystal that really has none."], "caution": "Some of these results are doubtful; see the notes after them.", "values": {"formation_energy_eV_per_atom": -2.569, "energy_above_hull_meV_per_atom": 39, "band_gap_eV": 0.0, "states_at_fermi_level_per_eV_per_atom": 0.26, "unenhanced_sommerfeld_coefficient_mJ_per_K2_per_mol_of_atoms": 0.6, "density_g_per_cm3": 5.68, "volume_Å3_per_atom": 11.05, "magnetic_order": "ferrimagnetic", "kind_of_order_is_decided_in_this_method": true, "net_moment_μB_per_formula_unit": 1.0, "dimensions_of_bonding": 3, "is_polar": false, "nearest_neighbours_Å": {"Cr–O": 1.89, "Mn–O": 1.89, "Sr–O": 2.69}, "neighbours": {"Sr": "12 O (8 at 2.69 and 4 at 2.70 Å) [SrO₁₂ cuboctahedron]", "Mn": "6 O at 1.89 Å [MnO₆ octahedron]", "Cr": "6 O (2 at 1.89 and 4 at 1.92 Å) [CrO₆ octahedron]", "O1": "2 Mn at 1.89 Å (180° apart) and 4 Sr at 2.70 Å", "O2": "2 Cr at 1.89 Å (180° apart) and 4 Sr at 2.70 Å", "O3": "1 Mn at 1.89 Å, 1 Cr at 1.92 Å (Mn–O–Cr 180°) and 4 Sr at 2.69 Å"}, "shortest_distances_of_other_pairs_Å": {"Sr–Mn": 3.3, "Sr–Cr": 3.3, "Sr–Sr": 3.79, "Mn–Mn": 3.79, "Cr–Cr": 3.79, "Mn–Cr": 3.82}, "lowest_mixture_of_other_formulas": [{"formula": "SrMnO3", "space_group": "C222_1", "share_of_atoms": 0.5, "formation_energy_eV_per_atom": -2.551, "structure_is_from": "the Materials Project"}, {"formula": "Sr3Cr2O8", "space_group": "C2", "share_of_atoms": 0.325, "formation_energy_eV_per_atom": -2.668, "structure_is_from": "the Materials Project"}, {"formula": "SrCr2O4", "space_group": "Pmmn", "share_of_atoms": 0.175, "formation_energy_eV_per_atom": -2.66, "structure_is_from": "the Materials Project"}], "energy_above_that_mixture_meV_per_atom": 39}, "structure": {"cell": {"a": 5.4, "c": 3.788}, "sites": [["Sr", "2e", 0, 0.5, 0.5], ["Mn", "1a", 0, 0, 0], ["Cr", "1c", 0.5, 0.5, 0], ["O", "1b", 0, 0, 0.5], ["O", "1d", 0.5, 0.5, 0.5], ["O", "4j", 0.248, 0.248, 0]], "relaxed_in": "r²SCAN+U (U = 1.7 eV on Mn and 1 eV on Cr)", "before_relaxation": {"source": "a calculated one from the Materials Project", "space_group": "P4/mmm", "cell": {"a": 5.5, "c": 3.834}, "sites": [["Sr", "2e", 0, 0.5, 0.5], ["Mn", "1a", 0, 0, 0], ["Cr", "1c", 0.5, 0.5, 0], ["O", "1b", 0, 0, 0.5], ["O", "1d", 0.5, 0.5, 0.5], ["O", "4j", 0.2488, 0.2488, 0]]}}, "notes_on_the_results": {"notes": ["Through its 12 O, Sr shares faces with 6 Sr, 4 Mn and 4 Cr, and corners with 12 Sr. Through its 6 O, Mn shares faces with 8 Sr, and corners with 2 Mn (Mn–O–Mn 180°) and 4 Cr. Through its 6 O, Cr shares faces with 8 Sr, and corners with 4 Mn and 2 Cr (Cr–O–Cr 180°).", "Another structure of this formula, one from the Materials Project in space group Cmme, lies 3 meV per atom below the crystal, which counts as a tie, and has nearly the same volume.", "The Cr ions lie on a symmetry axis and, by a rough count from the net moment, may have their d level partly filled, and no run started from a Jahn–Teller distortion that alternates from ion to ion. So r²SCAN+U could have missed a gap that needs such a distortion, or an order of the orbitals or charges.", "Occupations of the d shells' natural orbitals, out of 1 for each spin, with U = 1 eV on Cr and 1.7 eV on Mn: Mn, majority 0.99 × 3, 0.44 × 2 and minority 0.31 × 2, 0.18, 0.17 × 2; Cr, majority 0.89, 0.78 × 2, 0.37, 0.36 and minority 0.30 × 2, 0.18 × 3.", "The electrons with a U may settle in several states, and this is the lowest that a search found in this cell.", "Its electrons could fill whole bands, but these overlap the next by at least 1.04 eV.", "The crystal comes out as a metal with its U, which suits insulators: a U favours moments, and an order of charges or orbitals that would open a gap can be missed."]}, "run_times": {"relaxation_and_ground_state": ["The learned potential PET-OMat, first guess at the structure, which DFT may not use (10 atoms): 9 s on 4 vCPUs (AMD EPYC).", "r²SCAN+U single point, 27 runs (10 atoms): from 7 s (72 k-points, spin-polarised) to 49 s (784 k-points, spin-polarised) on 4 vCPUs (AMD EPYC), summing to 6.5 min.", "r²SCAN+U single point, 9 runs (20 atoms, spin-polarised, light settings): from 9 s to 15 s (both of those: 120 k-points) on 16 vCPUs (AMD EPYC), summing to 1.8 min.", "r²SCAN+U search for the lowest filling of the orbitals, 2 runs (10 atoms, 36 k-points, spin-polarised, light settings): 19 to 39 s each on 4 vCPUs (AMD EPYC).", "r²SCAN+U relaxation, 5 runs (spin-polarised): from 15 s (10 atoms, 320 k-points, 5 steps) to 74 s (20 atoms, 160 k-points, 9 steps) on 16 vCPUs (AMD EPYC), summing to 2.4 min.", "r²SCAN+U single point with band energies, 2 runs (10 atoms, 784 k-points, spin-polarised): 11 s (bands at 43 k-points) and 15 s (bands at 198 k-points) on 16 vCPUs (AMD EPYC).", "Together these used 1.8 vCPU-hours."]}}